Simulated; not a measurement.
{"formula": "Pd4Ag4Au5", "space_group": "I4/m", "property": "Bader charges", "method": {"name": "r²SCAN, with Bader's analysis of the density", "program": "our DFT code", "known_error": "In our tests on over 100 crystals, our DFT code's and VASP's mean charges of an element differed by 0.01 e in the median, and by about 0.3 e at most, in perchlorates, where our DFT code's match a calculation with all the electrons."}, "notes": ["Sites are numbered by element in the order of the structure's list, and are given only where an element's atoms differ by 0.05 e or more.", "A Bader charge is not an oxidation state: in a salt it's usually smaller, and in an alloy it also counts how the atoms share the space.", "Our own script averages the atoms' charges, and gives any maximum of the density on a bond between two like atoms of a non-metal or metalloid to those atoms.", "Electrons between the atoms, as in an electride, count as an atom's unless the density has a maximum there.", "The values leave out spin–orbit coupling."], "values": {"mean_charges_e": {"Pd": -0.04, "Ag": 0.23, "Au": -0.15}, "charges_of_unlike_sites_e": {"Au1": -0.08, "Au2": -0.16}, "mean_basin_volumes_Å3": {"Pd": 16.0, "Ag": 15.2, "Au": 18.1}}, "structure": {"cell": {"a": 10.307, "c": 4.055}, "sites": [["Pd", "8h", 0.0739, 0.387, 0], ["Ag", "8h", 0.1548, 0.7671, 0], ["Au", "2a", 0, 0, 0], ["Au", "8h", 0.3019, 0.5362, 0]], "relaxed_in": "r²SCAN", "starting_structure": "a calculated one from the Alexandria database"}, "ground_state": {"method": "r²SCAN", "program": "our DFT code", "energy_above_hull_meV_per_atom": 23, "magnetic_order": "none"}, "run_times": {"this_property": ["Our DFT code, r²SCAN single point with Bader charges (13 atoms, 648 k-points): 28 s on 16 vCPUs (Intel Xeon)."]}}